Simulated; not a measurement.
{"formula": "MoS2", "space_group": "P6_3/mmc", "property": "point defect", "of": {"defect": "Ti on Mo's site"}, "method": {"name": "r²SCAN+rVV10 supercell at one k-point, searched from several starting structures in PBEsol, corrected for its size, and set against HSE06's band edges, with the energies of the states that are stable or nearly so from a larger supercell of 114 atoms", "program": "VASP 6.6.1, with our DFT code for the band edges and the permittivity, and pydefect 0.10.1 for the correction", "known_error": "Twenty-nine levels of Ti to Cu, nearly all in tetrahedral semiconductors, were 0.2 eV from measured ones on average, but both in gaps of over 3.5 eV were 0.8 too high; formation energies were 0.5 eV off for Schottky and Frenkel pairs, nearly all in halides, and a like calculation of neutral oxygen vacancies was 0.8 eV off; those tests had no larger supercell. This method failed a later check on 3d metals on a host atom's site, though it would have passed without the cases in Ge. It missed 8 of 35 measured levels, and we allowed at most a fifth. With each missed one put at a band edge, it was off by 19% of the gap on average, and a guess of mid-gap by 23%. That leaves out 10 more, which it hadn't been run for. Of the 19 in hosts other than Ge it missed 1, and was off by 10%, against that guess's 24%."}, "notes": ["Charges from +2 to −2 were calculated, in a supercell of 54 atoms whose images lie 9.5 Å apart. There, at one mean-value k-point, away from Γ, VASP relaxed 20 defect structures with PBEsol, and then, with r²SCAN+rVV10, the best at each charge that the defect held. A relaxation stops, often at its first step in the second functional, once it is predicted to gain under 4 meV more in the first or 8 meV in the second, and that gain is counted. One that runs out of steps may have up to 50 meV left. The size correction (after Kumagai and Oba) uses a static permittivity of 5.8 to 14.8 by axis.", "Where Ti has a partly filled d or f shell, its levels are less sure, since r²SCAN misplaces such a shell.", "Each charge's spin was chosen at a k-point that splits degenerate levels, and in PBEsol unless another came close there, so a higher one may be the true one. An electron that might trap itself beside it wasn't sought. Only the nearest neighbours are listed, so longer bonds may be left out."], "caution": "Some of these results are doubtful; see the notes after them.", "values": {"host_band_gap_eV": 1.47, "stable_charges": null, "transition_levels": [{"charges": "0/-1", "above_valence_band_eV": null, "below_conduction_band_eV": null}, {"charges": "-1/-2", "above_valence_band_eV": 0.81, "below_conduction_band_eV": 0.67}], "formation_energy_with_fermi_level_at_valence_band_top_eV": {"0": null, "-1": 1.4, "-2": 2.21}, "formation_energy_with_fermi_level_in_mid_gap_eV": 0.66, "growth_for_these_energies": {"favours_the_defect": "most", "chemical_potentials_from_elements_at_0_K_eV": {"Ti": -3.1, "Mo": -1.53}, "in_equilibrium_with": ["solid TiS₂ from the Materials Project"]}, "unpaired_electrons": {"0": 0, "-1": 1, "-2": 0}, "capture_of_a_carrier": {"charge_before": -2, "captures": "hole", "zero_phonon_line_eV": 0.81, "relaxation_energy_eV": 0.01, "mean_phonon_energy_meV": null, "huang_rhys_factor": null, "classical_barrier_to_nonradiative_capture_eV": null, "emission_peak_if_radiative_eV": 0.79, "emission_width_at_300_K_eV": 0.06}}, "structure": {"cell": {"a": 3.173, "c": 12.435}, "sites": [["Mo", "2c", "1/3", "2/3", 0.25], ["S", "4f", "1/3", "2/3", 0.6249]], "relaxed_in": "r²SCAN+rVV10", "starting_structure": "a measured one from the Crystallography Open Database"}, "ground_state": {"method": "r²SCAN+rVV10", "program": "our DFT code", "energy_above_hull_meV_per_atom": 0, "magnetic_order": "none"}, "notes_on_the_results": {"notes": ["Aligned by the mean electrostatic potential, HSE06's valence-band top lies 0.28 eV below r²SCAN+rVV10's, and its conduction-band bottom 0.18 eV above r²SCAN+rVV10's, whose gap is 1.02 eV with the supercell's settings. Unless it is said below, a deep level stays put while those edges move, so its depth changes by that edge's shift.", "With r²SCAN+rVV10, VASP also relaxed the states that are stable or nearly so in a larger supercell, of 114 atoms whose images lie 13.8 Å apart, and corrected them likewise. That changed their energies by −0.06 eV at −1 and −0.12 eV at −2. The results include those changes, while the structures, the relaxation that follows a capture and the energy of any state that wasn't run there are the first cell's. Counting from the valence-band top, the first cell alone gave (0/−1) at 0.38 eV; (−1/−2) at 0.87 eV. Not all of that is settled.", "Not every state passed its checks in the larger supercell: at a charge of 0, a carrier that was held in the first cell didn't stay localised there. So that cell gives no settled energy at a charge of 0. Any figure for that charge is only rough, and takes its change from the nearest states that passed, as −0.06 eV at 0. That leaves the list of stable charges and the level (0/−1) unsettled.", "At a charge of 0, it has 6 S at 2.38 to 2.41 Å, where Mo had 6 S at 2.40 Å. At a charge of −1, with one unpaired electron and 81% of the atoms' spin on six Mo and one Ti, it has 6 S at 2.40 Å, where Mo had 6 S at 2.40 Å. At a charge of −2, it has 6 S at 2.40 Å, where Mo had 6 S at 2.40 Å.", "At a charge of −2 the defect can capture a hole from the valence-band top, which frees 0.81 eV. The atoms then move, by 0.9 amu^½ Å in mass-weighted distance, and give 0.01 eV to phonons, so the emission peaks at 0.79 eV. They relax too little within the cell for the phonons' energy to be told from noise, but by a classical estimate the band is 0.06 eV wide at half its height at 300 K. As it came, that energy is 44 meV, for a Huang–Rhys factor of 0.3, which is only for information. The two states' parabolas cross 13.4 eV up, which is the classical barrier to capture without light. Any error in HSE06's gap passes into these energies. This isn't the light of a transition within Ti's own d or f shells, which wasn't calculated. With so little relaxation the barrier can't be told from noise either. In our tests in GaN, this method's emission peaks were 0.15 to 0.9 eV too low.", "This method gives each carrier all of its band edge's move from r²SCAN to HSE06, or none of it, though a carrier may really take a part. Carriers that several atoms near the defect share, or that spread widely only in the larger supercell, are given none, which may leave the calculated state too low at a charge of +1, 0 and −1. Carriers in a wide orbital are given all of it, which raises the calculated state by 1.1 eV at a charge of +2 and 0.6 eV at +1, and may be too much. So the energy at a charge of +2, +1 or 0 turns on that, and isn't settled. That leaves the same results unsettled.", "These numbers aren't settled, and are only for information. The charges that came out stable are 0, −1 and −2. Counted from the valence-band top, the runs put the level (0/−1) at 0.38 eV.", "With the Fermi level less than 0.37 eV below the conduction-band bottom its energy is below zero, so it would form until it had pushed the Fermi level back.", "At one or more charges, the potentials at the distant atoms, on which the correction for the supercell's size is aligned, disagree among themselves. So that correction is unusually uncertain there, and the values that it's likeliest to spoil aren't given.", "The remaining notes are on the crystal's structure and ground state.", "At its size, the gap in r²SCAN+rVV10 is typically 20 to 40% too narrow, by our tests, and can be under half the real one."]}, "run_times": {"this_property": ["Our DFT code, r²SCAN single point, 2 runs (6 atoms): 4 s (98 k-points) and 9 s (432 k-points) on 4 vCPUs (Intel Xeon).", "Our DFT code, r²SCAN single point with band energies, 4 runs (6 atoms): from 7 s (98 k-points, bands at 8 k-points) to 11 s (98 k-points, bands at 79 k-points) on 4 vCPUs (Intel Xeon), summing to 34 s.", "Our DFT code, HSE06 single point with band energies (6 atoms, 243 k-points, bands at 4 k-points): 47 s on 16 vCPUs (Intel Xeon).", "Our DFT code, r²SCAN DFPT Γ-point phonons, permittivity and Born charges with their ground state (6 atoms, 243 k-points, further k-points of its own for the field's response): 12 s on 16 vCPUs (Intel Xeon).", "pydefect, finite-size charge corrections, 25 runs: 2 to 4 s each on 4 vCPUs, summing to 60 s.", "Its runs, timed or not, include those on the perfect crystal, and any on an element, but not those behind its hull of competing phases."]}}